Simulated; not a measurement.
{"formula": "Ca2MnTaO6", "space_group": "P2_1/m", "property": "thermal expansion", "method": {"name": "the quasi-harmonic approximation to first order (Grüneisen's relation), by finite displacements in r²SCAN+U", "program": "The DFT code for the forces and stresses, with our own scripts for the phonons and their sums", "known_error": "In our test of r²SCAN on 31 insulators without moments, mostly simple and all bonded in three dimensions, which left out unsettled results, the mean coefficient near 300 K was typically 9% from the measured one, and nine in ten were within 20%."}, "notes": ["Wavevectors q are in the reciprocal axes of the conventional cell.", "The values leave out spin–orbit coupling.", "The remaining notes are on the crystal's structure and ground state.", "A real form can lie above another if it is made at high pressure or temperature. DFT can also misrank two forms, as r²SCAN puts rutile above anatase, and hcp Co above bcc.", "In our tests on oxides, the gap in r²SCAN with a U missed measured ones by 0.5 eV on average, and was about as often too wide as too narrow.", "r²SCAN+U can choose the wrong magnetic order, or give one to a crystal that really has none."], "caution": "The crystal's structure or ground state is in some doubt; see the notes after the results.", "structure": {"cell": {"a": 5.46, "b": 7.622, "c": 5.68, "beta": 94.12}, "sites": [["Ca", "2e", 0.0058, 0.25, 0.4323], ["Ca", "2e", 0.4818, 0.25, 0.9527], ["Mn", "2a", 0, 0, 0], ["Ta", "2d", 0.5, 0, 0.5], ["O", "2e", 0.5976, 0.25, 0.5288], ["O", "2e", 0.9078, 0.25, 0.0242], ["O", "4f", 0.2193, 0.0476, 0.6855], ["O", "4f", 0.296, 0.0481, 0.2025]], "relaxed_in": "r²SCAN+U (U = 1.7 eV on Mn)", "starting_structure": "a calculated one from the Materials Project"}, "values": {"mean_linear_expansion_at_300_K_1e-6_per_K": null}, "ground_state": {"method": "r²SCAN+U", "program": "dft", "energy_above_hull_meV_per_atom": 13, "magnetic_order": "antiferromagnetic"}, "notes_on_the_results": {"notes": ["The expansion isn't settled, since its wavevectors have to be checked by a finer set, which would probably take longer than a run is given here. The numbers that follow may be far off, and aren't counted as results. The phonons are frozen waves at one special wavevector, in a supercell of 80 atoms, with the crystal pulled and pushed by up to 0.8%. The wavevectors were chosen from the lattice alone, since none of the learned potentials could guide the choice.", "At 300 K the mean linear coefficient is 9.2 × 10⁻⁶/K: 13.8 along a, 10.7 along b and 3.1 along c. The mean coefficient is 4.3 at 100 K, 7.7 at 200 K, 10.0 at 400 K, 10.4 at 500 K, 10.8 at 700 K and 11.0 at 1000 K, and averages 10.5 from 300 to 1000 K. By 1300 K its length in one direction has changed by over 1.7%, beyond which this first-order theory isn't trusted. At face value, and if the crystal stays solid, it gives 11.1 at 1300 K. The modes and the stiffness are kept as at 0 K, so above 300 K a real crystal's coefficient usually rises further than these do.", "At 300 K the coefficient is the mean Grüneisen parameter, 1.53, times the heat capacity, 2.76 J/(K cm³), over three times the bulk modulus, 152.4 GPa by Reuss's bound, all at the volume that zero-point motion gives at 0 K. The first two multiply to the thermal pressure coefficient, by which the pressure rises at fixed volume: 4.22 MPa/K. The full quasi-harmonic approximation, which lets the crystal soften as it swells and here, as a simplification, takes each frequency as a straight line in the strain, gives 9.7 × 10⁻⁶/K, and in insulators tends to overshoot.", "The lowest third of the modes, at 153 cm⁻¹ on average and with 38% of their kinetic energy on Ca, have a Grüneisen parameter of 1.86, and add 4.5 × 10⁻⁶/K to the mean coefficient. For the middle third (303 cm⁻¹, 59% on O) those are 1.42 and 3.0, and for the highest (548 cm⁻¹, 93% on O) 1.15 and 1.7. Each parameter may be off by 0.4 or more. No mode at these wavevectors has a negative Grüneisen parameter.", "In so low a symmetry the expansion's principal directions needn't be the cell's axes. The three principal coefficients are 3.0, 10.7 and 14.0 × 10⁻⁶/K at 300 K. The lowest lies at 82° to a, 90° to b and 4° to c, and the highest at 8° to a, 90° to b and 86° to c. At that rate β changes by −0.12° for each 1000 K.", "Zero-point motion changes the static crystal's volume by +0.72%, and warming to 300 K by a further +0.49%, which makes 11.93 Å³ per atom. That takes the bulk modulus from the static crystal's 156.6 GPa to 149.1. The heat capacity at 300 K is 19.8 J/(K·mol of atoms) at constant volume, and 20.0 at constant pressure.", "The calculated modes' frequencies follow, in cm⁻¹ at the volume of 0 K, with each one's Grüneisen parameter under an even pressure in brackets. At q = (0, 0, 1/4): 48 (2.00), 57 (1.03), 92 (1.75), 114 (1.17), 118 (2.84), 121 (0.95), 132 (1.36), 137 (1.82), 157 (1.68), 157 (2.55), 165 (2.59), 167 (2.46), 173 (2.42), 181 (1.31), 199 (1.62), 202 (1.75), 204 (2.54), 206 (1.54), 208 (1.99), 219 (1.88), 231 (2.09), 232 (2.03), 242 (1.95), 249 (1.82), 265 (2.02), 269 (1.33), 277 (1.02), 293 (1.39), 294 (1.10), 299 (1.62), 305 (0.79), 308 (1.08), 320 (1.20), 325 (1.16), 329 (1.18), 334 (1.36), 354 (1.38), 363 (1.12), 375 (1.30), 388 (1.12), 411 (1.07), 426 (1.00), 429 (1.00), 439 (1.22), 452 (0.80), 453 (2.13), 456 (0.89), 464 (0.88), 476 (0.84), 482 (1.11), 519 (1.44), 543 (1.20), 585 (1.44), 590 (1.29), 604 (1.45), 609 (1.11), 662 (1.11), 724 (1.01), 774 (0.92), 870 (0.90).", "In DFT the crystal has no imaginary mode at the wavevectors that were calculated for these numbers, at the volume that it has at rest. But in the learned potential PET-OMat, which relaxes the structure in place of DFT, the crystal has an imaginary mode of 29i cm⁻¹ at rest or under a slight strain. None of the distortions that DFT tried, which a separate search in learned potentials chose and which were frozen in with nothing relaxed, lowers its energy by as much as 0.3 meV per atom. If it has a very soft mode after all, so few wavevectors miss what that adds. Left out are defects, melting and other changes of phase, and any anharmonicity beyond the modes' shift with strain. The spins are held in their order of 0 K at every temperature, so the change of volume as that order is lost, as in Invar, is left out too, as is their heat capacity. Heat's excitation of an ion's low-lying d or f levels isn't calculated, so where such levels are unequally filled the axes can be far off.", "A separate calculation of its harmonic spectrum, by frozen waves, found no imaginary mode at its own wavevectors.", "The remaining notes are on the crystal's structure and ground state.", "The crystal lies 13 meV per atom above another structure of this formula, one built by analogy with a form of Ca₂CrTaO₆, in space group P-1."]}, "run_times": {"this_property": ["The learned potential PET-OMat, relaxation, and quasi-harmonic phonons in supercells (20-atom unit cell): 1.9 min on 16 vCPUs (AMD EPYC).", "The learned potential PET-OMat, search for soft phonons and shears in small supercells, with nothing relaxed (40-atom unit cell, 8 irreducible q-points): 78 s on 4 vCPUs (AMD EPYC).", "The learned potential PET-MAD, search for soft phonons and shears in small supercells, with nothing relaxed (40-atom unit cell, 8 irreducible q-points): 2.0 min on 4 vCPUs (AMD EPYC).", "r²SCAN+U single point, 201 runs (spin-polarised): from 17 s (40 atoms, 48 k-points) to 6.1 min (80 atoms, 24 k-points) on 16 vCPUs, summing to 6.6 h.", "Together these used 107 vCPU-hours."]}}